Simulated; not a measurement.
{"material": "amorphous SiO₂/largely crystalline HfO₂ with an oxide layer of 75% B and 25% Tm", "family": "dipole layers between amorphous silica and largely crystalline hafnia", "design": {"dopant": "Tm", "codopant": "B", "share": 75}, "added_cations_1e14_per_cm2": {"B": 5.44, "Tm": 1.81}, "method": "Learned potentials made this structure. NEP89 quenched the two films, and PET-MAD relaxed them, and then, with every mass set to 25 u, melted the middle of the stack at 5000 K, held it at 3200 K for 4.5 ps, cooled it to 1400 K in 9 ps and then to 100 K, and relaxed it. r²SCAN in our DFT code at 500 eV (PAW, Γ point, dipole correction) then relaxed it for up to 12 steps, towards 0.12 eV/Å. Atoms tagged 0 stayed where the potentials put them, and those tagged 2 moved as one body. The undoped stacks' and crystalline oxides' values were calculated beforehand in our DFT code, with the same PAW files. A threshold shift is the vacuum step of a blank, which is the same stack with a layer of HfO₂, less this stack's. The learned potential is poor for open 4f shells, so it melted Lu in place of Tm, and only the DFT relaxation tells the two apart. There Tm is trivalent, with its 4f electrons held in the core, so their levels are left out of the gap.", "check_against_measurements": "This method missed its check: for six elements, differences between mean shifts were 0.32 V off, where 0.25 was allowed and predicting no change gives 0.44. That supports a large change's direction, and not its size. The other quantities are unchecked. No measured shift was compared for B. No measured shift was compared for Tm.", "limits": "There is no silicon channel, gate metal or fixed charge, and the layer was put at the interface by hand. The potentials have no explicit long-range electrostatics. PET-MAD's energies favour large dipoles more than r²SCAN's do, so it probably exaggerates differences between layers. The slab's free faces can set its gap. The melt's height is fixed by an assumed volume for each oxide, which the added thickness mostly repeats.", "note": "This is one small glass. Its step scatters from glass to glass by 0.6 to 1.2 V, depending on the layer, so only the mean of many is a prediction. A state's shares are as our DFT code divides it among the atoms, and another division would give other shares.", "caution": "Some of these results are doubtful; see the notes after them.", "zero_of_the_shifts": "The blank only adds HfO₂ to HfO₂, which should shift nothing, yet its vacuum step lies 0.26 ± 0.05 V from that of the stack with no layer, for an unknown cause. So the zero of these shifts is unsure by about that much, and those from the blank were mostly more negative than the measured ones. This layer's mean shift is negative from the blank and positive from the stack with no layer, so the calculation doesn't show which way it moves a threshold.", "threshold_shift_of_all_cells_V": {"mean": -0.228, "standard_error": 0.086, "cells": 127, "mean_from_the_stack_with_no_layer": 0.036}, "r2SCAN": {"vacuum_step_hafnia_less_silica_eV": 0.23, "slab_gap_eV": 4.356, "highest_filled_state_shares": {"O": 0.95, "Si": 0.0, "Hf": 0.04, "B": 0.0, "Tm": 0.0}, "lowest_empty_state_shares": {"O": 0.67, "Si": 0.33, "Hf": 0.0, "B": 0.0, "Tm": 0.0}, "threshold_shift_V": -0.684, "largest_force_left_eV_per_angstrom": 1.255, "dopants": {"B": {"effective_coordination_number": 2.85, "oxygen_bond_angstrom": 1.364, "share_of_its_oxygens_on_Si": 0.24, "share_of_its_oxygens_on_Hf": 0.65}, "Tm": {"effective_coordination_number": 5.86, "oxygen_bond_angstrom": 2.229, "share_of_its_oxygens_on_Si": 0.08, "share_of_its_oxygens_on_Hf": 0.77}}, "Si_O_Si_bridges": 44, "oxygens_on_one_Si": 8, "O_O_bonds": 0}, "structure_from_the_learned_potentials": {"cell_angstrom": [10.5, 10.5, 29.0], "elements": "O O Si Si Si O O O Si O O Si O O Si O Si O Si Si O O O O O Si O Si O O O O Si O Si Si O O Si O O O O Si O O O O O O Si O O Si O O O O O O Si O Si O Si Si O O O Si Si O O O O O O O Hf O O Hf O Hf O Hf Hf O Hf O Hf Hf O O Hf O O O Hf O O O O O O Hf O O Hf O O Hf O O Hf O Hf O Hf O Hf Hf Hf O Hf O Hf O O O Hf O O O O O O O O O Hf O O Hf B O O O O O O O O O O Tm O Tm B B O B B B", "tags": "11100011100110011011101000011110000000100010011110101111001111101011100022111121112122111221121122212221122111211111211112212211121212112211111211111111111111111111", "positions_angstrom": [[3.692, 9.208, 10.472], [7.28, 2.661, 12.688], [0.963, 6.495, 11.09], [5.177, 0.056, 6.938], [10.236, 8.836, 7.324], [8.065, 0.122, 8.637], [3.713, 4.19, 14.28], [0.086, 0.827, 9.999], [6.215, 1.722, 13.516], [1.141, 4.42, 7.718], [4.697, 5.555, 5.758], [0.821, 3.48, 11.788], [6.005, 2.363, 14.958], [2.021, 5.082, 5.353], [1.091, 3.98, 6.151], [2.057, 7.521, 11.643], [2.692, 9.36, 14.752], [6.965, 6.523, 6.901], [9.343, 10.306, 9.66], [4.832, 4.512, 9.564], [1.111, 6.342, 9.481], [5.476, 10.496, 8.501], [8.256, 6.95, 9.313], [4.266, 1.364, 6.539], [8.49, 2.088, 6.908], [3.159, 6.142, 5.883], [2.283, 10.496, 5.568], [5.144, 9.765, 9.91], [1.118, 5.085, 11.821], [1.138, 3.006, 10.218], [5.631, 5.644, 10.422], [9.384, 10.019, 6.528], [2.674, 8.983, 6.081], [4.204, 9.258, 6.659], [2.622, 1.268, 6.551], [8.585, 3.684, 6.565], [8.774, 4.814, 7.745], [2.877, 6.382, 7.47], [1.598, 1.518, 9.671], [6.706, 0.15, 6.332], [2.934, 7.616, 5.199], [1.292, 8.655, 6.913], [7.353, 4.474, 16.616], [8.154, 0.487, 7.059], [1.854, 2.555, 5.973], [8.66, 9.356, 10.816], [3.243, 4.796, 9.443], [3.411, 8.57, 15.961], [4.959, 3.072, 10.302], [9.471, 7.399, 7.131], [4.464, 1.744, 11.122], [7.084, 4.106, 5.974], [6.022, 8.378, 9.961], [8.454, 3.687, 13.14], [5.498, 0.499, 10.893], [4.719, 7.426, 12.046], [10.009, 3.853, 5.718], [5.543, 4.683, 8.121], [3.3, 9.152, 13.241], [9.98, 7.117, 11.363], [8.675, 7.729, 10.67], [7.39, 7.197, 11.709], [3.402, 8.367, 11.862], [2.164, 1.002, 8.111], [5.849, 7.117, 10.976], [2.068, 5.464, 8.534], [9.739, 3.355, 12.218], [2.977, 1.303, 10.57], [4.7, 1.903, 12.753], [8.352, 6.4, 7.764], [6.032, 5.204, 6.648], [10.206, 9.215, 8.905], [9.331, 3.339, 22.156], [1.825, 10.2, 21.537], [9.92, 1.746, 20.305], [4.699, 3.81, 18.729], [10.046, 6.603, 18.268], [1.194, 2.908, 15.655], [3.268, 8.6, 21.986], [2.035, 7.155, 17.924], [7.186, 6.681, 18.309], [7.851, 9.376, 14.726], [9.91, 8.683, 23.801], [5.713, 3.603, 20.583], [1.856, 1.605, 23.462], [3.037, 1.563, 21.799], [6.472, 10.31, 17.774], [4.935, 5.679, 20.853], [2.754, 2.417, 14.531], [4.085, 3.382, 21.952], [8.643, 1.42, 21.951], [0.573, 0.069, 19.83], [2.969, 8.161, 20.057], [6.767, 4.756, 22.696], [5.904, 0.019, 20.887], [9.773, 3.579, 18.173], [9.722, 7.033, 21.915], [7.169, 7.746, 23.727], [5.893, 6.62, 22.776], [0.122, 8.709, 19.67], [9.836, 10.175, 21.661], [1.461, 3.555, 21.662], [1.937, 8.651, 23.616], [6.764, 2.006, 21.284], [9.684, 9.808, 13.908], [0.582, 6.926, 23.376], [1.679, 6.815, 21.677], [2.012, 1.777, 20.006], [5.866, 7.167, 19.722], [1.88, 3.164, 17.982], [1.848, 5.03, 23.685], [3.365, 1.533, 18.335], [8.254, 0.338, 16.384], [2.212, 10.316, 18.471], [5.668, 3.118, 16.73], [9.606, 8.476, 15.785], [8.676, 5.243, 21.917], [6.464, 1.797, 17.882], [0.556, 3.371, 19.685], [1.186, 8.602, 14.749], [0.953, 6.971, 19.71], [2.98, 5.176, 21.977], [0.468, 3.388, 23.356], [4.592, 6.839, 18.072], [8.338, 8.543, 22.322], [9.852, 1.423, 23.644], [3.483, 8.771, 18.046], [10.047, 5.141, 20.259], [7.467, 4.509, 20.059], [7.336, 10.336, 22.32], [3.274, 5.271, 18.023], [9.872, 5.214, 23.697], [5.33, 9.048, 19.114], [5.353, 8.391, 21.539], [7.387, 6.997, 21.216], [7.412, 10.256, 19.538], [3.898, 6.766, 23.037], [4.264, 0.024, 22.224], [3.785, 2.402, 16.5], [6.64, 8.82, 16.287], [8.677, 5.168, 18.486], [4.571, 1.432, 20.04], [2.294, 5.133, 19.805], [0.644, 10.273, 23.25], [7.684, 6.541, 13.072], [2.579, 0.445, 14.878], [8.654, 3.581, 14.743], [10.26, 0.528, 17.88], [1.739, 2.674, 12.809], [5.485, 5.893, 14.411], [4.484, 0.05, 17.461], [7.659, 7.405, 14.077], [4.621, 4.99, 16.342], [8.026, 5.264, 12.902], [9.317, 5.498, 16.035], [0.431, 6.831, 16.416], [1.755, 5.02, 16.611], [6.205, 6.664, 16.317], [1.506, 3.658, 16.708], [9.298, 0.47, 17.107], [6.758, 0.199, 13.701], [4.563, 5.04, 14.864], [10.363, 9.033, 14.774], [8.484, 4.493, 15.754]]}, "structure_after_r2SCAN": {"cell_angstrom": [10.5, 10.5, 29.0], "elements": "O O Si Si Si O O O Si O O Si O O Si O Si O Si Si O O O O O Si O Si O O O O Si O Si Si O O Si O O O O Si O O O O O O Si O O Si O O O O O O Si O Si O Si Si O O O Si Si O O O O O O O Hf O O Hf O Hf O Hf Hf O Hf O Hf Hf O O Hf O O O Hf O O O O O O Hf O O Hf O O Hf O O Hf O Hf O Hf O Hf Hf Hf O Hf O Hf O O O Hf O O O O O O O O O Hf O O Hf B O O O O O O O O O O Tm O Tm B B O B B B", "tags": "11100011100110011011101000011110000000100010011110101111001111101011100022111121112122111221121122212221122111211111211112212211121212112211111211111111111111111111", "positions_angstrom": [[3.51, 9.168, 10.152], [7.416, 2.923, 12.48], [0.859, 6.626, 11.002], [5.177, 0.056, 6.938], [10.236, 8.836, 7.324], [8.065, 0.122, 8.637], [4.184, 4.604, 13.694], [0.056, 0.826, 10.001], [6.367, 1.985, 13.3], [1.141, 4.42, 7.718], [4.697, 5.555, 5.758], [0.939, 3.642, 11.664], [6.116, 2.67, 14.716], [2.021, 5.082, 5.353], [1.091, 3.98, 6.151], [1.744, 7.832, 11.604], [3.012, 9.787, 14.399], [6.965, 6.523, 6.901], [9.322, 10.277, 9.676], [4.81, 4.447, 9.535], [1.125, 6.432, 9.411], [5.476, 10.496, 8.501], [8.146, 6.949, 9.29], [4.266, 1.364, 6.539], [8.49, 2.088, 6.908], [3.159, 6.142, 5.883], [2.283, 10.496, 5.568], [5.03, 9.689, 9.817], [1.256, 5.246, 11.695], [1.136, 3.044, 10.114], [5.58, 5.525, 10.475], [9.384, 10.019, 6.528], [2.674, 8.983, 6.081], [4.204, 9.258, 6.659], [2.622, 1.268, 6.551], [8.585, 3.684, 6.565], [8.774, 4.814, 7.745], [2.877, 6.382, 7.47], [1.558, 1.519, 9.659], [6.706, 0.15, 6.332], [2.934, 7.616, 5.199], [1.292, 8.655, 6.913], [7.654, 5.033, 16.247], [8.154, 0.487, 7.059], [1.854, 2.555, 5.973], [8.585, 9.32, 10.802], [3.23, 4.776, 9.43], [3.831, 8.957, 15.508], [4.935, 2.934, 10.091], [9.471, 7.399, 7.131], [4.428, 1.69, 11.024], [7.084, 4.106, 5.974], [5.848, 8.275, 9.865], [8.585, 3.929, 13.016], [5.346, 0.347, 10.899], [4.354, 7.338, 11.801], [10.009, 3.853, 5.718], [5.543, 4.683, 8.121], [3.402, 9.483, 12.841], [9.818, 7.033, 11.282], [8.482, 7.681, 10.698], [7.149, 7.234, 11.686], [3.209, 8.483, 11.615], [2.164, 1.002, 8.111], [5.656, 7.049, 10.933], [2.068, 5.464, 8.534], [9.873, 3.57, 12.106], [2.908, 1.27, 10.577], [4.824, 2.08, 12.579], [8.352, 6.4, 7.764], [6.032, 5.204, 6.648], [10.206, 9.215, 8.905], [9.555, 3.878, 21.701], [2.049, 10.739, 21.083], [10.119, 2.26, 19.846], [5.087, 4.475, 18.275], [10.347, 7.068, 17.768], [1.545, 3.312, 15.264], [3.492, 9.139, 21.531], [2.319, 7.651, 17.431], [7.452, 7.224, 17.884], [8.125, 9.71, 14.4], [10.133, 9.223, 23.346], [5.98, 4.189, 20.197], [2.08, 2.144, 23.008], [3.26, 2.102, 21.345], [6.711, 10.873, 17.362], [5.192, 6.242, 20.435], [3.174, 2.83, 14.209], [4.309, 3.921, 21.497], [8.866, 1.96, 21.497], [0.775, 0.571, 19.384], [3.218, 8.678, 19.596], [6.99, 5.295, 22.242], [6.126, 0.576, 20.461], [9.954, 4.08, 17.755], [9.946, 7.573, 21.46], [7.392, 8.286, 23.272], [6.117, 7.159, 22.321], [0.357, 9.206, 19.222], [10.06, 10.714, 21.206], [1.684, 4.095, 21.208], [2.16, 9.19, 23.161], [6.973, 2.552, 20.852], [9.963, 10.295, 13.594], [0.806, 7.465, 22.921], [1.903, 7.354, 21.222], [2.199, 2.277, 19.563], [6.104, 7.729, 19.295], [2.099, 3.705, 17.587], [2.072, 5.57, 23.23], [3.535, 2.01, 17.911], [8.497, 0.825, 15.998], [2.433, 10.788, 18.014], [5.99, 3.678, 16.43], [9.859, 8.924, 15.449], [8.899, 5.782, 21.462], [6.797, 2.362, 17.537], [0.745, 3.87, 19.247], [1.47, 9.153, 14.553], [1.223, 7.483, 19.23], [3.203, 5.715, 21.522], [0.692, 3.927, 22.902], [4.871, 7.35, 17.635], [8.562, 9.082, 21.868], [10.075, 1.962, 23.189], [3.747, 9.281, 17.6], [10.314, 5.681, 19.812], [7.744, 5.056, 19.66], [7.559, 10.876, 21.865], [3.55, 5.792, 17.556], [10.096, 5.753, 23.242], [5.549, 9.598, 18.666], [5.576, 8.93, 21.084], [7.615, 7.54, 20.765], [7.641, 10.769, 19.128], [4.121, 7.306, 22.583], [4.487, 0.563, 21.769], [4.044, 3.072, 16.201], [6.886, 9.348, 15.973], [8.93, 5.71, 18.086], [4.76, 1.976, 19.573], [2.608, 5.696, 19.336], [0.867, 10.812, 22.795], [7.332, 6.602, 13.21], [3.031, 0.868, 14.574], [8.87, 3.722, 14.613], [10.542, 1.134, 17.418], [1.998, 2.916, 12.599], [6.073, 6.198, 13.787], [4.721, 0.608, 17.007], [7.783, 7.743, 13.967], [4.965, 5.598, 15.725], [8.109, 5.478, 12.941], [9.706, 5.824, 15.491], [0.722, 7.243, 15.91], [2.101, 5.476, 16.098], [6.496, 7.224, 15.949], [1.816, 4.128, 16.27], [9.558, 1.042, 16.672], [6.918, 0.479, 13.429], [5.014, 5.424, 14.307], [10.632, 9.547, 14.483], [8.815, 4.845, 15.42]]}, "notes_on_the_results": {"known_limit": "Where our DFT code holds a lanthanide's 4f shell in the core, it uses pslibrary's PAW files with an added f projector. That projector was set by agreement with VASP, so a repeat in VASP isn't wholly independent. "}, "run_times": ["melt and quench of 2 cells with the learned potential PET-MAD, 64 runs (164 atoms): 2,099 to 4,952 s each on 4 vCPUs (AMD EPYC, Intel Xeon).", "r²SCAN relaxation in our DFT code, 128 runs (164 atoms): 104 to 811 s each on 16 vCPUs (AMD EPYC, Intel Xeon).", "HSE06 single point in our DFT code, 4 runs (164 atoms): 453 to 1,046 s each on 16 vCPUs (AMD EPYC, Intel Xeon)."]}